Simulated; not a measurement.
{"formula": "Bi2Te2Se", "space_group": "R-3m", "property": "vacancy", "of": {"defect": "Bi vacancy", "ends_as": "Te on Bi's site beside a vacancy of Te", "charge": 0}, "method": {"name": "r²SCAN+rVV10 supercell, relaxed in a fixed cell", "program": "dft", "known_error": "In 25 pure metals the vacancy's energy was 0.3 eV from the measured one on average and up to 1.1 eV off, and five vacancies other than O's in compounds with a gap were 0.2 to 1.1 eV too low; no alloy or metallic compound was checked, and of magnetic compounds only two oxides, whose O vacancies were 0.3 and 0.9 eV too high."}, "notes": ["It is in a supercell of 60 atoms that repeats every 12.9 Å.", "In the compound the chemical potential of Bi is at most its element's, and wherever it is lower, the vacancy costs less by as much.", "This functional tends to spread electrons that may really be localised, with a distortion and a deep level, and no starting structure was made to localise a single one.", "Only the neutral defect was calculated, though in a crystal with a gap a charged one may cost less.", "The values leave out spin–orbit coupling.", "The remaining notes are on the crystal's structure and ground state.", "The ground state's two gaps alone don't show whether spin–orbit coupling has inverted the bands.", "Without spin–orbit coupling, the gap in r²SCAN+rVV10 of a compound of Pb, Bi or Po can be far wider than the real one, as it is in PbTe and Bi₂Te₃.", "With spin–orbit coupling a gap in r²SCAN+rVV10 is usually too narrow, unless the bands are inverted, so it needn't be nearer the real one than the gap without."], "caution": "Some of these results are doubtful; see the notes after them.", "structure": {"cell": {"a": 4.303, "c": 30.935}, "sites": [["Bi", "6c", 0, 0, 0.3931], ["Te", "6c", 0, 0, 0.2168], ["Se", "3a", 0, 0, 0]], "relaxed_in": "r²SCAN+rVV10", "starting_structure": "a calculated one from the Materials Project"}, "values": {"formation_energy_with_its_atom_put_in_its_element_eV": 2.37, "the_same_with_no_atom_moved_eV": 2.87, "element_as": "rhombohedral Bi (space group R-3m)", "change_of_net_moment_muB": null}, "ground_state": {"method": "r²SCAN+rVV10", "program": "dft", "energy_above_hull_meV_per_atom": 0, "magnetic_order": "none"}, "notes_on_the_results": {"notes": ["In the unrelaxed cell, electrons or holes crowd the bands, for which our own rough estimate has taken 0.59 eV off. Without such corrections, relaxing gains 0.96 eV.", "Relaxing moves the nearest atoms: 3 Te by 0.08 to 2.61 Å inwards; 3 Se by 0.01 to 0.13 Å outwards. One Te atom moves into the empty site and leaves its own, so the defect is an antisite beside a vacancy of Te. The distances that shorten by 0.4 Å or more, to under 3.6 Å, are 2 Te–Te from 4.30 to 2.83 Å, 2 Se–Te from 4.38 to 3.31 Å and 1 Se–Te from 6.14 to 3.60 Å.", "It has no moment in this cell, where both spins share an odd number of electrons equally, though a lone vacancy would have at least one unpaired. A state with 1.0 μB lies 0.05 eV lower in this cell. It was set aside, since it lies higher once each has its estimated correction for band filling. That estimate is rough for such a vacancy, so its moment is unsure. The crystal's gap in r²SCAN+rVV10 is 0.54 eV, and the vacancy leaves 1.0 electrons in the conduction band or near it. Electrons or holes crowd the band of so small a cell, and an estimate of that, 0.19 eV, has been taken off the energy. Even so, the vacancy's energy can lie 0.5 eV from a lone one's.", "A learned potential (PET-OMat) gave DFT its first guess, and found no other low minimum by pushing the atoms around this vacancy. Three further starting structures for DFT had a new bond between two of the vacancy's anions. One of those gave the lowest form, though those anions moved apart again. Also relaxed: the same site from a starting structure with bonded anions, 0.10 eV higher, but 0.09 eV lower without our estimates for crowded bands (its largest move is Te's 2.70 Å, its shortest new contact is Te–Te at 2.81 Å and its highest filled level lies about 0.3 eV above the valence band); the same site from its first guess, 0.16 eV higher (its largest move is Te's 0.17 Å); the same site from a starting structure with bonded anions, 1.29 eV higher (its largest move is Se's 1.29 Å and its shortest new contact is Se–Se at 2.41 Å)."]}, "run_times": {"this_property": ["The learned potential PET-OMat, relaxations of a supercell with a vacancy (59 atoms, 1 defect position): 28 s on 16 vCPUs (Intel Xeon).", "r²SCAN+rVV10 relaxation in a fixed cell, 8 runs (8 k-points): from 82 s (60 atoms, 6 steps) to 5.4 min (59 atoms, spin-polarised, 9 steps) on 16 vCPUs (AMD EPYC), summing to 27 min.", "r²SCAN+rVV10 single point, 11 runs (59 atoms): from 49 s (8 k-points) to 4.1 min (3×3×3 k-mesh, spin-polarised) on 16 vCPUs (AMD EPYC), summing to 21 min.", "r²SCAN+rVV10 single point, 2 runs (5 atoms): 7 s (96 k-points) and 16 s (324 k-points) on 4 vCPUs (AMD EPYC).", "Together these used 13 vCPU-hours.", "Its runs, timed or not, include those on the perfect crystal, but not any shared ones behind its element's energy."]}}